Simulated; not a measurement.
{"material": "amorphous SiO₂/largely crystalline HfO₂ with an oxide layer of 75% Gd and 25% Lu", "family": "dipole layers between amorphous silica and largely crystalline hafnia", "design": {"dopant": "Gd", "codopant": "Lu", "share": 25}, "added_cations_1e14_per_cm2": {"Gd": 5.44, "Lu": 1.81}, "method": "Learned potentials made this structure. NEP89 quenched the two films, and PET-MAD relaxed them, and then, with every mass set to 25 u, melted the middle of the stack at 5000 K, held it at 3200 K for 4.5 ps, cooled it to 1400 K in 9 ps and then to 100 K, and relaxed it. r²SCAN in VASP at 420 eV (PAW, Γ point, dipole correction) then relaxed it for up to 12 steps, towards 0.12 eV/Å. Atoms tagged 0 stayed where the potentials put them, and those tagged 2 moved as one body. A threshold shift is the vacuum step of a blank, which is the same stack with a layer of HfO₂, less this stack's. The learned potential is poor for open 4f shells, so it melted Y in place of Gd, and only the DFT relaxation tells the two apart. There Gd is trivalent, with its 4f electrons held in the core, so their levels are left out of the gap. Our DFT code has no PAW file of Eu, Gd or Yb with 4f in the core, so VASP calculated these cells. The undoped ones are our DFT code's.", "check_against_measurements": "This method missed its check: for six elements, differences between mean shifts were 0.32 V off, where 0.25 was allowed and predicting no change gives 0.44. That supports a large change's direction, and not its size. The other quantities are unchecked. Measured with Gd alone, in other stacks: about −0.35 V from a cap of unknown dose, though +0.11 V without the gate's silicon overlayer (Caraveo-Frescas et al., Applied Physics Letters, 2012). No measured shift was compared for Lu.", "limits": "There is no silicon channel, gate metal or fixed charge, and the layer was put at the interface by hand. The potentials have no explicit long-range electrostatics. PET-MAD's energies favour large dipoles more than r²SCAN's do, so it probably exaggerates differences between layers. The slab's free faces can set its gap. The melt's height is fixed by an assumed volume for each oxide, which the added thickness mostly repeats.", "note": "This is one small glass. Its step scatters from glass to glass by 0.6 to 1.2 V, depending on the layer, so only the mean of many is a prediction. A state's shares are of its weight inside VASP's PAW spheres, and another division would give other shares.", "zero_of_the_shifts": "The blank only adds HfO₂ to HfO₂, which should shift nothing, yet its vacuum step lies 0.26 ± 0.05 V from that of the stack with no layer, for an unknown cause. So the zero of these shifts is unsure by about that much, and those from the blank were mostly more negative than the measured ones.", "threshold_shift_of_all_cells_V": {"mean": -0.464, "standard_error": 0.085, "cells": 128, "mean_from_the_stack_with_no_layer": -0.2}, "r2SCAN": {"vacuum_step_hafnia_less_silica_eV": -1.409, "slab_gap_eV": 4.165, "highest_filled_state_shares": {"O": 0.94, "Si": 0.0, "Hf": 0.0, "Gd": 0.05, "Lu": 0.0}, "lowest_empty_state_shares": {"O": 0.15, "Si": 0.0, "Hf": 0.85, "Gd": 0.0, "Lu": 0.0}, "threshold_shift_V": -0.453, "largest_force_left_eV_per_angstrom": 0.133, "dopants": {"Gd": {"effective_coordination_number": 5.29, "oxygen_bond_angstrom": 2.289, "share_of_its_oxygens_on_Si": 0.61, "share_of_its_oxygens_on_Hf": 0.43}, "Lu": {"effective_coordination_number": 5.67, "oxygen_bond_angstrom": 2.176, "share_of_its_oxygens_on_Si": 0.6, "share_of_its_oxygens_on_Hf": 0.4}}, "Si_O_Si_bridges": 40, "oxygens_on_one_Si": 16, "O_O_bonds": 0}, "structure_from_the_learned_potentials": {"cell_angstrom": [10.5, 10.5, 29.0], "elements": "O O O O Si O Si O O O O O Si O O Si Si Si O Si Si O O O Si O Si O O Si O O O Si O O O O O Si Si O O Si O O O O O Si Si O O O O O O Si Si O Si O O O Si Si O O Si O O Si O Hf Hf O O O O O O O O O O O O Hf O O Hf Hf O O O Hf Hf O O Hf O Hf Hf O Hf Hf Hf Hf O O Hf O Hf O O O O O O O O O O Hf O O O O Hf Hf Hf Hf O O O O Hf O Hf O O Hf O O O Gd O O O O Lu O O O Gd O O Gd Gd O O Gd Lu Gd", "tags": "01001111001000010100011011110001001000001110110010001011111100011010110121211222221112211222122211121112112111222212111121112122211212222221211111111111111111111111", "positions_angstrom": [[7.958, 3.794, 7.61], [6.191, 8.589, 10.007], [5.118, 6.359, 5.309], [9.864, 5.05, 6.059], [2.978, 9.439, 9.628], [0.67, 3.134, 9.696], [4.383, 3.628, 10.461], [10.139, 4.677, 12.925], [9.252, 0.925, 7.761], [0.346, 1.408, 5.628], [4.636, 2.276, 11.319], [6.62, 9.999, 7.623], [1.799, 3.466, 8.572], [5.679, 4.941, 7.398], [5.818, 0.955, 5.45], [1.245, 8.021, 11.478], [1.825, 1.175, 6.305], [9.215, 5.419, 16.595], [1.164, 7.209, 6.516], [4.845, 2.131, 6.001], [5.746, 4.946, 5.766], [5.95, 3.712, 9.686], [9.37, 6.368, 15.359], [1.703, 10.051, 6.311], [0.004, 2.048, 10.671], [6.343, 7.826, 15.004], [7.207, 8.015, 11.182], [6.352, 7.167, 12.289], [5.318, 7.782, 7.639], [0.31, 5.913, 7.09], [3.46, 8.271, 5.964], [0.996, 1.732, 11.915], [8.858, 8.914, 8.79], [5.643, 9.071, 8.572], [5.176, 9.312, 13.344], [2.117, 8.838, 8.39], [7.311, 4.863, 5.301], [4.976, 3.59, 5.249], [1.847, 2.175, 7.593], [2.095, 8.552, 6.791], [9.417, 7.492, 9.405], [9.558, 10.32, 14.696], [7.598, 0.693, 9.785], [9.296, 1.217, 6.131], [1.305, 7.263, 12.877], [3.252, 3.655, 9.297], [4.357, 10.012, 8.89], [9.771, 6.56, 8.116], [8.205, 6.983, 10.357], [6.4, 3.652, 8.082], [5.002, 7.804, 6.039], [8.697, 2.614, 5.555], [0.264, 7.497, 10.311], [8.28, 0.032, 5.582], [10.164, 0.61, 10.01], [4.214, 6.743, 13.542], [4.067, 4.878, 11.469], [8.89, 0.068, 9.088], [9.0, 3.599, 12.854], [2.74, 8.272, 10.777], [6.719, 10.214, 5.986], [3.318, 1.574, 5.728], [5.481, 2.404, 7.511], [9.199, 2.668, 11.427], [1.647, 0.265, 11.907], [8.514, 4.124, 6.113], [2.56, 0.244, 10.535], [6.064, 8.851, 5.361], [5.504, 7.74, 13.577], [2.744, 4.683, 13.967], [1.253, 4.799, 7.823], [4.06, 5.188, 13.082], [6.341, 2.345, 21.927], [8.762, 9.248, 19.501], [7.805, 2.342, 23.32], [10.21, 7.55, 20.053], [10.304, 4.157, 20.01], [1.087, 5.845, 21.93], [1.088, 9.349, 21.927], [1.09, 2.348, 21.937], [9.063, 9.358, 21.729], [3.852, 7.599, 23.686], [7.794, 0.613, 19.518], [10.207, 9.282, 18.09], [7.76, 5.497, 17.347], [6.658, 4.09, 23.749], [3.815, 9.359, 21.731], [1.021, 0.344, 18.398], [2.626, 3.813, 19.47], [3.85, 4.097, 23.697], [5.228, 7.593, 22.22], [7.81, 5.842, 23.319], [5.731, 3.87, 16.209], [1.413, 7.598, 23.739], [9.066, 2.346, 21.738], [5.222, 0.595, 22.219], [6.359, 4.039, 18.144], [5.151, 9.55, 17.892], [5.28, 2.239, 18.148], [10.472, 0.598, 22.222], [5.083, 0.582, 20.178], [3.881, 3.604, 15.44], [3.99, 9.488, 19.515], [6.663, 7.593, 23.745], [3.844, 5.729, 19.57], [6.646, 0.608, 17.755], [7.81, 9.346, 23.316], [3.983, 2.321, 19.67], [10.268, 0.54, 20.08], [1.034, 0.529, 16.41], [2.56, 5.845, 23.316], [6.337, 9.344, 21.93], [2.558, 2.346, 23.324], [9.098, 4.097, 23.693], [7.936, 2.457, 17.768], [1.406, 0.595, 23.748], [2.43, 0.119, 13.312], [5.182, 5.79, 18.086], [2.735, 0.845, 19.247], [7.775, 4.138, 19.693], [9.097, 0.594, 23.694], [2.126, 6.106, 18.592], [5.115, 4.107, 20.051], [8.858, 5.889, 19.678], [6.655, 0.595, 23.745], [4.374, 1.858, 14.783], [3.848, 0.598, 23.693], [1.409, 4.099, 23.751], [10.475, 7.598, 22.217], [9.001, 2.363, 19.564], [0.944, 7.643, 17.962], [10.474, 4.094, 22.225], [7.706, 9.362, 17.661], [9.065, 5.848, 21.733], [9.102, 7.599, 23.686], [3.817, 5.843, 21.733], [2.559, 9.35, 23.314], [3.815, 2.35, 21.738], [5.222, 4.091, 22.224], [0.131, 2.252, 18.238], [6.339, 5.841, 21.934], [1.084, 4.177, 18.193], [4.593, 7.603, 20.041], [6.586, 1.161, 13.061], [8.911, 2.706, 14.239], [9.52, 1.693, 16.039], [7.961, 9.152, 12.016], [1.251, 7.692, 16.027], [10.13, 5.941, 17.953], [7.184, 0.943, 15.829], [6.665, 2.796, 14.479], [2.368, 3.802, 16.718], [5.131, 4.258, 13.822], [10.062, 4.041, 16.434], [6.426, 7.627, 17.312], [7.653, 7.466, 19.413], [2.234, 8.997, 18.652], [0.988, 9.533, 14.777], [7.55, 9.867, 14.035], [7.42, 3.835, 12.622], [0.654, 9.494, 11.945], [0.764, 5.804, 14.306], [4.457, 0.758, 13.017], [6.963, 2.133, 11.153]]}, "structure_after_r2SCAN": {"cell_angstrom": [10.5, 10.5, 29.0], "elements": "O O O O Si O Si O O O O O Si O O Si Si Si O Si Si O O O Si O Si O O Si O O O Si O O O O O Si Si O O Si O O O O O Si Si O O O O O O Si Si O Si O O O Si Si O O Si O O Si O Hf Hf O O O O O O O O O O O O Hf O O Hf Hf O O O Hf Hf O O Hf O Hf Hf O Hf Hf Hf Hf O O Hf O Hf O O O O O O O O O O Hf O O O O Hf Hf Hf Hf O O O O Hf O Hf O O Hf O O O Gd O O O O Lu O O O Gd O O Gd Gd O O Gd Lu Gd", "tags": "01001111001000010100011011110001001000001110110010001011111100011010110121211222221112211222122211121112112111222212111121112122211212222221211111111111111111111111", "positions_angstrom": [[7.958, 3.794, 7.61], [6.188, 8.562, 9.992], [5.118, 6.359, 5.309], [9.864, 5.05, 6.059], [2.98, 9.449, 9.608], [0.692, 3.116, 9.687], [4.389, 3.58, 10.428], [10.331, 4.596, 12.757], [9.252, 0.925, 7.761], [0.346, 1.408, 5.628], [4.641, 2.219, 11.27], [6.62, 9.999, 7.623], [1.799, 3.466, 8.572], [5.679, 4.941, 7.398], [5.818, 0.955, 5.45], [1.269, 8.033, 11.45], [1.825, 1.175, 6.305], [9.499, 5.243, 16.436], [1.164, 7.209, 6.516], [4.845, 2.131, 6.001], [5.746, 4.946, 5.766], [5.944, 3.719, 9.669], [9.514, 6.232, 15.221], [1.703, 10.051, 6.311], [0.054, 1.998, 10.631], [6.504, 7.708, 14.868], [7.227, 7.918, 11.099], [6.379, 7.052, 12.188], [5.318, 7.782, 7.639], [0.31, 5.913, 7.09], [3.46, 8.271, 5.964], [1.017, 1.723, 11.909], [8.858, 8.914, 8.79], [5.643, 9.071, 8.572], [5.233, 9.191, 13.258], [2.117, 8.838, 8.39], [7.311, 4.863, 5.301], [4.976, 3.59, 5.249], [1.847, 2.175, 7.593], [2.095, 8.552, 6.791], [9.415, 7.487, 9.387], [9.763, 10.171, 14.527], [7.619, 0.656, 9.772], [9.296, 1.217, 6.131], [1.374, 7.273, 12.848], [3.259, 3.645, 9.271], [4.357, 10.012, 8.89], [9.771, 6.56, 8.116], [8.186, 6.887, 10.247], [6.4, 3.652, 8.082], [5.002, 7.804, 6.039], [8.697, 2.614, 5.555], [0.248, 7.53, 10.316], [8.28, 0.032, 5.582], [10.218, 0.558, 9.978], [4.312, 6.612, 13.549], [4.11, 4.832, 11.432], [8.914, 0.05, 9.082], [9.152, 3.562, 12.752], [2.762, 8.286, 10.76], [6.719, 10.214, 5.986], [3.318, 1.574, 5.728], [5.481, 2.404, 7.511], [9.246, 2.637, 11.328], [1.716, 0.283, 11.883], [8.514, 4.124, 6.113], [2.536, 0.268, 10.462], [6.064, 8.851, 5.361], [5.587, 7.63, 13.498], [2.921, 4.489, 13.934], [1.253, 4.799, 7.823], [4.198, 5.063, 13.047], [6.678, 2.128, 21.663], [9.094, 9.064, 19.264], [8.143, 2.125, 23.056], [10.553, 7.341, 19.807], [10.627, 3.954, 19.786], [1.425, 5.628, 21.666], [1.426, 9.132, 21.663], [1.428, 2.131, 21.673], [9.401, 9.141, 21.465], [4.189, 7.382, 23.422], [8.134, 0.421, 19.303], [10.521, 9.09, 17.852], [8.088, 5.263, 17.263], [6.995, 3.873, 23.485], [4.152, 9.142, 21.467], [1.344, 0.141, 18.149], [2.939, 3.625, 19.304], [4.188, 3.88, 23.433], [5.565, 7.376, 21.956], [8.148, 5.625, 23.055], [6.035, 3.703, 16.058], [1.75, 7.38, 23.475], [9.404, 2.129, 21.474], [5.559, 0.378, 21.955], [6.67, 3.814, 17.977], [5.446, 9.372, 17.664], [5.587, 2.034, 17.937], [10.809, 0.381, 21.958], [5.403, 0.374, 19.922], [4.155, 3.423, 15.339], [4.292, 9.289, 19.276], [7.001, 7.376, 23.481], [4.153, 5.512, 19.339], [6.933, 0.415, 17.588], [8.148, 9.13, 23.052], [4.273, 2.113, 19.429], [10.608, 0.324, 19.838], [1.328, 0.329, 16.19], [2.898, 5.628, 23.052], [6.675, 9.127, 21.666], [2.896, 2.129, 23.06], [9.435, 3.88, 23.429], [8.238, 2.279, 17.586], [1.744, 0.378, 23.484], [2.581, 0.113, 13.224], [5.475, 5.552, 17.874], [3.066, 0.635, 18.979], [8.1, 3.92, 19.528], [9.435, 0.377, 23.43], [2.445, 5.898, 18.376], [5.435, 3.883, 19.816], [9.15, 5.673, 19.445], [6.992, 0.378, 23.481], [4.633, 1.692, 14.701], [4.186, 0.381, 23.429], [1.747, 3.882, 23.487], [10.813, 7.381, 21.953], [9.326, 2.161, 19.34], [1.242, 7.436, 17.815], [10.812, 3.877, 21.961], [8.009, 9.187, 17.46], [9.402, 5.631, 21.469], [9.44, 7.382, 23.422], [4.155, 5.626, 21.469], [2.896, 9.133, 23.05], [4.152, 2.133, 21.474], [5.56, 3.874, 21.96], [0.439, 2.06, 18.024], [6.676, 5.624, 21.67], [1.397, 3.991, 18.03], [4.92, 7.398, 19.769], [6.717, 1.064, 12.943], [9.108, 2.612, 14.096], [9.81, 1.526, 15.851], [8.071, 9.009, 11.899], [1.492, 7.435, 15.88], [10.44, 5.746, 17.767], [7.414, 0.813, 15.675], [6.893, 2.661, 14.372], [2.695, 3.513, 16.641], [5.313, 4.126, 13.707], [10.418, 3.92, 16.192], [6.682, 7.439, 17.152], [7.999, 7.282, 19.221], [2.544, 8.803, 18.421], [1.176, 9.274, 14.584], [7.719, 9.719, 13.938], [7.572, 3.833, 12.608], [0.722, 9.507, 11.963], [0.969, 5.654, 14.212], [4.611, 0.65, 12.929], [7.013, 2.168, 11.089]]}, "run_times": ["melt and quench of 2 cells with the learned potential PET-MAD, 64 runs (164 atoms): 1,991 to 5,593 s each on 4 vCPUs (AMD EPYC, Intel Xeon).", "r²SCAN relaxation in VASP, 128 runs (164 atoms): 2,190 to 6,919 s each on 16 vCPUs (AMD EPYC, Intel Xeon).", "a step, with no result as it stopped with an error, 8 runs: 3,705 to 4,633 s each on 16 vCPUs (AMD EPYC, Intel Xeon)."]}